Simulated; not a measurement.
{"formula": "Cs3La2BiTe6", "space_group": "C2/m", "property": "electric field gradients and quadrupole couplings", "method": {"name": "r²SCAN+rVV10", "program": "dft", "known_error": "In our tests on 74 crystals, 83 quadrupole couplings of various elements lay typically 10% from the measured ones, and within 25% four times in five, though small ones can be far off."}, "notes": ["The gradients are for atoms at rest. Vzz is the tensor's principal value of largest size. A coupling is the size of eQVzz/h, for the isotope's tabulated quadrupole moment Q (Stone, IAEA, INDC(NDS)-0833, 2021, and for Bi arXiv:2503.19488). A site's number counts its element's sites in the structure's order. The gradients are calculated with harder PAW data than usual, which can change the gradients at elements other than Bi by about a tenth.", "Spin–orbit coupling is left out, which can move the gradients at and beside Bi and Te. In our tests it moved some heavy elements' by next to nothing, and Bi's in Bi₂Se₃ by over half.", "The remaining notes are on the crystal's structure and ground state.", "Without spin–orbit coupling, the gap in r²SCAN+rVV10 of a compound of Pb, Bi or Po can be far wider than the real one, as it is in PbTe and Bi₂Te₃.", "With spin–orbit coupling a gap in r²SCAN+rVV10 is usually too narrow, so it needn't be nearer the real one than the gap without."], "structure": {"cell": {"a": 8.117, "b": 14.063, "c": 9.261, "beta": 107.01}, "sites": [["Cs", "2a", 0, 0, 0], ["Cs", "4g", 0, 0.3311, 0], ["La", "4h", 0, 0.1664, 0.5], ["Bi", "2d", 0, 0.5, 0.5], ["Te", "4i", 0.2392, 0, 0.6982], ["Te", "8j", 0.2292, 0.3364, 0.697]], "relaxed_in": "r²SCAN+rVV10", "starting_structure": "a calculated one from the Alexandria database"}, "values": {"sites": {"Cs1": {"Vzz_1e21_V_per_m2": -9.03, "asymmetry": 0.12, "isotope": "133Cs", "quadrupole_coupling_size_MHz": 0.749, "highest_NQR_line_MHz": 0.16}, "Cs2": {"Vzz_1e21_V_per_m2": -8.79, "asymmetry": 0.03, "isotope": "133Cs", "quadrupole_coupling_size_MHz": 0.729, "highest_NQR_line_MHz": 0.156}, "La": {"Vzz_1e21_V_per_m2": 2.81, "asymmetry": 0.04, "isotope": "139La", "quadrupole_coupling_size_MHz": 14.0, "highest_NQR_line_MHz": 2.99}, "Bi": {"Vzz_1e21_V_per_m2": -8.08, "asymmetry": 0.05, "Vzz_axis": "at 56° to its shortest bond (to Te)", "isotope": "209Bi", "quadrupole_coupling_size_MHz": 82.5, "highest_NQR_line_MHz": 13.7}, "Te1": {"Vzz_1e21_V_per_m2": 23.1, "asymmetry": 0.02}, "Te2": {"Vzz_1e21_V_per_m2": 23.1, "asymmetry": 0.01}}}, "ground_state": {"method": "r²SCAN+rVV10", "program": "dft", "energy_above_hull_meV_per_atom": 8, "magnetic_order": "none"}, "notes_on_the_results": {"notes": ["By Löwdin's projections, Bi's p orbital along the axis of Vzz holds 0.83 electrons, and the two across it 0.80 each on average. These counts move charge from anions to cations, so they compare only between sites with like neighbours, and to about 0.03 electron. In our tests an imbalance of under 0.2 electron followed the gradient poorly."]}, "run_times": {"this_property": ["r²SCAN+rVV10 single point with electric field gradients (12 atoms, 90 k-points, 800 eV cutoff): 21 s on 16 vCPUs (AMD EPYC).", "r²SCAN+rVV10 single point (12 atoms, 90 k-points): 20 s on 16 vCPUs (AMD EPYC).", "Together these used 11 vCPU-minutes."]}}